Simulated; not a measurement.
{"formula": "Tl2CdGeTe4", "space_group": "I-42m", "property": "surface energy and band edges", "of": {"face": "(3 1 0)", "terminations": ["Te, with 2 Tl at 0.52 Å, Te at 0.93 Å and CdGe at 1.86 Å beneath it as cut", "Te, with Te at 0.93 Å and CdGe at 1.86 Å beneath it as cut"]}, "method": {"name": "r²SCAN+rVV10 on a slab", "program": "dft"}, "notes": ["The cut isn't flat, but goes round some atoms.", "The cut breaks 16.9 Tl–Te (3.50 to 3.68 Å) bonds per nm², for the two new faces together.", "The slab's two sides differ, so its energy and stress are their means, and any pair of numbers is in the order of the terminations.", "The slab is bare and stoichiometric. A learned potential (PET-OMat) chose its cut.", "The values leave out spin–orbit coupling."], "caution": "Some of these results are doubtful; see the notes after them.", "structure": {"cell": {"a": 8.443, "c": 7.102}, "sites": [["Tl", "4c", 0, 0.5, 0], ["Cd", "2a", 0, 0, 0], ["Ge", "2b", 0, 0, 0.5], ["Te", "8i", 0.174, 0.174, 0.2753]], "relaxed_in": "r²SCAN+rVV10", "starting_structure": "a measured one from the Crystallography Open Database", "slab": {"atoms": 48, "thickness_A": 16.0, "surface_cell": {"a": 7.1, "b": 13.81, "gamma": 104.9}}}, "values": {"mean_surface_energy_J_per_m2": null, "ionisation_energy_eV": null, "electron_affinity_eV": null}, "ground_state": {"method": "r²SCAN+rVV10", "program": "dft", "energy_above_hull_meV_per_atom": 0, "magnetic_order": "none"}, "notes_on_the_results": {"notes": ["As cut, the slab seems to have an electric field inside, from a polar cut or from charge that passes between its sides, and it wasn't relaxed. Another termination of this face needn't have one. Such a field tilts a slab's levels, and makes its energy depend on its thickness. So its figures are unreliable, and none is given as a value.", "The remaining notes are on the crystal's structure and ground state.", "In r²SCAN+rVV10, a gap as narrow as this crystal's is often half the real one, or less."], "on_the_method": {"known_error": "None applies, since it gives no value."}}, "run_times": {"this_property": ["The learned potential PET-OMat, first guess at the structure, which DFT may not use (8 atoms): 10 s on 4 vCPUs (Intel Xeon).", "The learned potential PET-OMat, screening and relaxations of candidate slabs, 4 runs (at most 128 atoms): from 50 s (1 face) to 6.2 min (12 faces) on 16 vCPUs, summing to 9.8 min.", "r²SCAN+rVV10 relaxation in a fixed cell (24 atoms, 16 k-points, cell with vacuum, 4 steps): 2.4 min on 4 vCPUs (Intel Xeon 6975P-C).", "r²SCAN+rVV10 relaxation in a fixed cell, 5 runs (cell with vacuum): from 26 s (24 atoms, 12 k-points, 4 steps) to 1.9 min (48 atoms, 8 k-points, 7 steps) on 16 vCPUs, summing to 4.8 min.", "r²SCAN+rVV10 single point, 11 runs: from 20 s (32 atoms, 6 k-points, cell with vacuum) to 3.4 min (48 atoms, 40 k-points, cell with vacuum) on 16 vCPUs, summing to 13 min.", "r²SCAN+rVV10 single point, 9 runs: from 20 s (8 atoms, 128 k-points) to 17 min (48 atoms, 12 k-points, cell with vacuum) on 4 vCPUs, summing to 26 min.", "r²SCAN+rVV10 single point (48 atoms, 32 k-points, cell with vacuum): 7 s on one H100 GPU.", "r²SCAN+rVV10 single point with band energies, 3 runs (cell with vacuum): from 62 s (32 atoms, 25 k-points, bands at 20 k-points) to 2.3 min (48 atoms, 15 k-points, bands at 17 k-points) on 16 vCPUs (AMD EPYC), summing to 4.4 min.", "r²SCAN+rVV10 single point with band energies, 2 runs (8 atoms, bands at 1 k-point): 8 s (4×4×4 k-mesh) and 18 s (5×5×5 k-mesh) on 4 vCPUs.", "HSE06 single point with band energies (8 atoms, 4×4×4 k-mesh, bands at 5 k-points): 81 s on 16 vCPUs (AMD EPYC).", "HSE06 single point, 3 runs (cell with vacuum): from 90 s (24 atoms, 6 k-points) to 2.1 min (32 atoms, 6 k-points) on 16 vCPUs, summing to 5.2 min.", "Together these used 12 vCPU-hours and 7 s of an H100.", "These runs were for 5 cuts of its faces together."]}}